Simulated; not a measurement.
{"formula": "Pd2RhO4", "space_group": "C2/m", "property": "relaxed structure and formation energy", "method": {"name": "r²SCAN", "program": "dft", "known_error": "On oxides and halides in our tests, it missed measured formation enthalpies by 0.07 eV per atom and volumes by 1% on average. Its competing phases and elements may have used any of our builds. Put on one zero, their energies agreed within 0.13 meV per atom in nine of ten, but about one magnetic run in fifty ended in another state."}, "notes": ["A learned potential took the relaxation's first steps, and DFT finished it. No distortion of lower symmetry was looked for, except any that an order of spins or orbitals brings, so the crystal may be unstable against one.", "The hull is built from a list of measured and predicted phases of these elements, in the same method. Most of those were relaxed by a learned potential and then loosely by DFT, which in a few left the potential's cell as it was.", "In our tests the cohesive energies of 22 transition metals missed by 0.4 eV per atom on average, and a compound carries its elements' errors in proportion.", "The states at the Fermi level are averaged over about 0.1 eV.", "A label such as O1 counts that element's sites, in the structure's order.", "The formation energy is relative to fcc Pd (ferromagnetic in r²SCAN, unlike the real metal; the moments lower that metal by about 10 meV per Pd atom), fcc Rh and O₂ molecules.", "Our list of phases has no other structure of this formula, so none was compared.", "Without a U, r²SCAN can turn an insulating oxide or halide with moments into a metal.", "The calculation leaves out spin–orbit coupling, which is strong on Rh, and can change or remove the moments, and with them the order and any gap.", "r²SCAN can give a metal moments that are too large, or that the real one lacks, and can choose the wrong order."], "caution": "Some of these results are doubtful; see the notes after them.", "structure": {"cell": {"a": 12.13, "b": 3.12, "c": 4.374, "beta": 109.97}, "sites": [["Pd", "4i", 0.2945, 0, 0.3422], ["Rh", "2a", 0, 0, 0], ["O", "4i", 0.153, 0, 0.9294], ["O", "4i", 0.4427, 0, 0.7086]], "relaxed_in": "r²SCAN", "before_relaxation": {"source": "a calculated one from the Alexandria database", "space_group": "C2/m", "cell": {"a": 12.281, "b": 3.165, "c": 4.45, "beta": 110.1}, "sites": [["Pd", "4i", 0.2955, 0, 0.3428], ["Rh", "2a", 0, 0, 0], ["O", "4i", 0.1536, 0, 0.9308], ["O", "4i", 0.4438, 0, 0.7089]]}}, "values": {"formation_energy_eV_per_atom": -0.635, "energy_above_hull_meV_per_atom": 109, "cohesive_energy_eV_per_atom": 4.21, "band_gap_eV": 0.0, "states_at_fermi_level_per_eV_per_atom": 0.23, "unenhanced_sommerfeld_coefficient_mJ_per_K2_per_mol_of_atoms": 0.55, "density_g_per_cm3": 8.1, "volume_Å3_per_atom": 11.12, "magnetic_order": "ferromagnetic", "kind_of_order_is_decided_in_this_method": false, "net_moment_μB_per_formula_unit": 0.97, "dimensions_of_bonding": 3, "is_polar": false, "nearest_neighbours_Å": {"Pd–O": 1.96, "Rh–O": 1.98}, "neighbours": {"Pd": "4 O (1 at 1.96, 1 at 2.02 and 2 at 2.18 Å) and 2 Pd at 2.55 Å [PdO₄, all to one side, with angles of 80, 91, 95 and 173°]", "Rh": "6 O at 1.98 Å [RhO₆ octahedron, angles 76 to 104°]", "O1": "1 Rh at 1.98 Å and 3 Pd (1 at 2.02 and 2 at 2.18 Å)", "O2": "1 Pd at 1.96 Å and 2 Rh at 1.98 Å"}, "shortest_distances_of_other_pairs_Å": {"Rh–Rh": 3.12, "Pd–Rh": 3.37}, "lowest_mixture_of_other_formulas": [{"formula": "PdO", "space_group": "P4_2/mmc", "share_of_atoms": 0.571, "formation_energy_eV_per_atom": -0.586, "structure_is_from": "the Materials Project"}, {"formula": "RhO2", "space_group": "P4_2/mnm", "share_of_atoms": 0.429, "formation_energy_eV_per_atom": -0.956, "structure_is_from": "the Materials Project"}], "energy_above_that_mixture_meV_per_atom": 109}, "notes_on_the_results": {"notes": ["Through its 4 O, Pd shares edges with 2 Pd, and corners with 2 Pd (Pd–O–Pd 91°) and 5 Rh. Through its 6 O, Rh shares edges with 2 Rh, and corners with 10 Pd.", "The magnetic order is undecided, since the lowest states are too close to rank with confidence.", "It has no gap, as the valence and conduction bands overlap, by at least 0.56 eV."]}, "run_times": {"relaxation_and_ground_state": ["The learned potential PET-MAD, first guess at the structure, which DFT may not use (7 atoms): 12 s on 4 vCPUs (Intel Xeon).", "r²SCAN single point, 10 runs (7 atoms): from 12 s (405 k-points, light settings) to 32 s (405 k-points, spin-polarised, light settings) on 4 vCPUs (Intel Xeon), summing to 3.7 min.", "r²SCAN single point, 10 runs (spin-polarised): from 10 s (14 atoms, 216 k-points, light settings) to 67 s (28 atoms, 120 k-points, light settings) on 16 vCPUs (Intel Xeon), summing to 3.7 min.", "r²SCAN relaxation, 3 runs (spin-polarised): from 17 s (7 atoms, 480 k-points, 7 steps) to 33 s (14 atoms, 768 k-points, 5 steps) on 16 vCPUs (Intel Xeon), summing to 73 s.", "r²SCAN single point (14 atoms, 240 k-points, spin-polarised, light settings): 1.7 min on 16 vCPUs (Intel Xeon).", "r²SCAN single point with band energies, 7 runs (7 atoms, 1,536 k-points, spin-polarised): from 17 s (bands at 15 k-points) to 34 s (bands at 895 k-points) on 16 vCPUs (Intel Xeon), summing to 2.9 min.", "Together these used 2.8 vCPU-hours."]}}